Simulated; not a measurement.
{"formula": "Y2PdAu", "space_group": "P2_1/m", "property": "plasma frequency and Fermi velocity", "method": {"name": "r²SCAN", "program": "The DFT code and BoltzTraP2 26.3.1", "known_error": "In our tests on 28 metals, its plasma frequencies missed the measured ones by 13% in the median and were mostly too high, most of all in the magnets Fe and FeSn, at 1.7 and 2.6 times the measured."}, "notes": ["BoltzTraP2 interpolated the bands from 2288 irreducible k-points. The sums over the Fermi surface are at 300 K, without spin–orbit coupling. The plasma frequency is Drude's, unscreened. All electrons are taken to have one mean free path λ, which isn't calculated. Correlations that make electrons heavier are left out."], "caution": "The crystal's structure or ground state is in some doubt; see the notes after the results.", "values": {"plasma_frequency_eV": 3.83, "rms_fermi_velocity_1e5_m_per_s": 4.86, "resistivity_times_mean_free_path_1e-16_ohm_m2": 17.5, "lowest_plasma_frequency_eV": 3.12, "highest_plasma_frequency_eV": 4.31, "resistivity_times_mean_free_path_along_best_axis_1e-16_ohm_m2": 14.3, "resistivity_times_mean_free_path_along_worst_axis_1e-16_ohm_m2": 26.0}, "structure": {"cell": {"a": 5.649, "b": 4.608, "c": 7.552, "beta": 109.77}, "sites": [["Y", "2e", 0.2204, 0.25, 0.4319], ["Y", "2e", 0.2284, 0.25, 0.9299], ["Pd", "2e", 0.6705, 0.25, 0.2936], ["Au", "2e", 0.6705, 0.25, 0.7917]], "relaxed_in": "r²SCAN", "starting_structure": "a calculated one from the Alexandria database"}, "ground_state": {"method": "r²SCAN", "program": "dft", "energy_above_hull_meV_per_atom": 0, "magnetic_order": "none"}, "notes_on_the_results": {"notes": ["The plasma frequency is 4.31 eV along b, 3.98 at 2° from c and 3.12 at 2° from the normal to the bc plane, with a root mean square of 3.83. On their own k-mesh, these sums have 0.55 states per eV and atom at the Fermi level.", "The resistivity times λ is 14.3 × 10⁻¹⁶ Ω m² along b, 15.8 at 2° from c and 26.0 at 2° from the normal to the bc plane, with a harmonic mean of 17.5.", "The remaining notes are on the crystal's structure and ground state.", "Learned potentials relaxed some other structures of this formula and put them higher, and DFT didn't calculate them, so one may still be lower."]}, "run_times": {"this_property": ["r²SCAN single point with band energies, 8 runs (8 atoms, 240 k-points): from 12 s (bands at 117 k-points) to 26 s (bands at 1,144 k-points) on 16 vCPUs (AMD EPYC), summing to 2.6 min.", "BoltzTraP2, band interpolation and Boltzmann transport, 4 runs (8 atoms, 6 bands): from 5 s (117 irreducible k-points) to 39 s (2,288 irreducible k-points) on 4 vCPUs (AMD EPYC), summing to 60 s.", "Together these used 46 vCPU-minutes."]}}